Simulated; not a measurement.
{"formula": "Nb2SiTe4", "space_group": "P2_1/c", "property": "point defect", "of": {"defect": "Te vacancy", "site": ["Te", "4e", 0.3845, 0.5176, 0.6188]}, "method": {"name": "HSE06 supercell at one k-point, with the atoms held where r²SCAN+rVV10 left them after a search in PBEsol, and corrected for its size", "program": "VASP 6.6.1, with our DFT code for the band gap and the permittivities, and pydefect 0.10.1 for the correction", "known_error": "Seven anion vacancies' levels were 0.5 eV from measured ones on average."}, "caution": "Some of these results are doubtful; see the notes after them.", "values": {"host_band_gap_eV": 0.38, "stable_charges": [0], "transition_levels": []}, "structure": {"cell": {"a": 6.36, "b": 7.924, "c": 15.003, "beta": 106.88}, "sites": [["Nb", "4e", 0.1466, 0.0367, 0.2497], ["Nb", "4e", 0.3536, 0.7124, 0.2501], ["Si", "4e", 0.2499, 0.1255, 0.7503], ["Te", "4e", 0.0631, 0.2347, 0.881], ["Te", "4e", 0.1156, 0.733, 0.8808], ["Te", "4e", 0.3845, 0.5176, 0.6188], ["Te", "4e", 0.4362, 0.017, 0.6193]], "relaxed_in": "r²SCAN+rVV10", "starting_structure": "a calculated one from the Materials Project"}, "ground_state": {"method": "r²SCAN+rVV10", "program": "our DFT code", "energy_above_hull_meV_per_atom": 0, "magnetic_order": "none"}, "notes_on_the_results": {"notes": ["Charges from +2 to −2 were calculated, in a supercell of 56 atoms whose images lie 10.2 Å apart. There, at one mean-value k-point, away from Γ, VASP relaxed twelve defect structures with PBEsol, and then, with r²SCAN+rVV10, the best at each charge that the defect held. A relaxation stops, often at its first step in the second functional, once it is predicted to gain under 4 meV more in the first or 8 meV in the second, and that gain is counted. One that runs out of steps may have up to 50 meV left. The size correction (after Kumagai and Oba) uses a static permittivity of 9 to 23 by axis, from our DFT code's perturbation theory with r²SCAN. That functional gives this crystal a direct gap of only 0.41 eV, so the permittivity is a rough one, from a coarse k-mesh that avoids the points of high symmetry. Of three sites it is on the one that is lowest at a charge of 0, by 0.00 and 0.02 eV in PBEsol. Its other charges were started only there, and on another site its levels may differ. Of the four sites that Te has, only three were calculated.", "VASP then ran HSE06 on two of the defect's structures and on the perfect cell, with the atoms held. Those are the states that were stable in r²SCAN or might become so, and the hybrid hasn't tested any other charge. The valence-band top is the perfect cell's highest level, moved by r²SCAN's step from its k-point to the true top, and the gap of 0.4 eV is HSE06's by our DFT code. These values leave out spin–orbit coupling, which hardly changes the ground state's gap.", "The defect is neutral at every Fermi level, with no level found in the gap. No positive state was found to be stable in the gap. No negative state was found to be stable in the gap (though the crossing (0/−1) lies only 0.12 eV inside the conduction band).", "Counting from the valence-band top, the study from r²SCAN+rVV10's energies, in the same gap, has no level in the gap.", "At a charge of 0, its nearest Si (at first 2.71 Å away) moves about 0.1 Å inwards, and its 3 nearest Nb (at first 2.84 to 2.95 Å away) move by under 0.05 Å on average.", "The remaining notes are on the crystal's structure and ground state.", "The ground state's band edges weren't searched for again with spin–orbit coupling, so its gap with that may be too wide.", "In r²SCAN+rVV10, a gap as narrow as this crystal's is often half the real one, or less."]}, "run_times": {"this_property": ["Our DFT code, r²SCAN single point (28 atoms, 18 k-points): 20 s on 4 vCPUs (AMD EPYC).", "Our DFT code, r²SCAN single point (28 atoms, 60 k-points): 23 s on 16 vCPUs (AMD EPYC).", "Our DFT code, r²SCAN single point with band energies, 2 runs (28 atoms, 36 k-points): 29 s (bands at 26 k-points) and 50 s (bands at 92 k-points) on 16 vCPUs (AMD EPYC).", "Our DFT code, HSE06 single point with band energies, 3 runs (28 atoms, 16 k-points): from 5.5 min (bands at 3 k-points) to 8.8 min (bands at 9 k-points) on 32 vCPUs (AMD EPYC), summing to 23 min.", "Our DFT code, HSE06 single point (28 atoms, 16 k-points): 3.8 min on 32 vCPUs (AMD EPYC).", "Our DFT code, r²SCAN single point with band energies (28 atoms, 30 k-points, bands at 4 k-points): 14 s on 16 vCPUs (AMD EPYC).", "Our DFT code, r²SCAN DFPT permittivity and Born charges with their ground state (28 atoms, 18 k-points): 17 min on 16 vCPUs (AMD EPYC).", "Our DFT code, r²SCAN DFPT Γ-point phonons with their ground state (28 atoms, 18 k-points): 2.8 h on 16 vCPUs (AMD EPYC).", "pydefect, finite-size charge corrections, 10 runs: 2 to 4 s each on 4 vCPUs (AMD EPYC), summing to 30 s.", "Its runs, timed or not, include those on the perfect crystal, and the semilocal search for the defect's structures."]}}